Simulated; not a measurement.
{"formula": "Hg2TeO3", "space_group": "Pma2", "property": "Seebeck coefficient against doping and temperature", "of": {"carriers": "holes"}, "method": {"name": "Boltzmann equation at a constant relaxation time, on HSE06's bands with spin–orbit coupling, as our own script fitted them to its levels and r²SCAN's", "program": "The DFT code and BoltzTraP2 26.3.1", "known_error": "In our only tests with gaps over 1 eV in r²SCAN, on three oxides and TiCoSb, whose gaps reach 2.2 eV, it fell short of all 14 measured coefficients, typically by a third."}, "notes": ["BoltzTraP2 interpolated the bands from 317 k-points that symmetry leaves distinct, and misses further points near the edges by about 2 meV.", "Each mass is that of one parabolic band with as many holes and the same conductivity or Seebeck coefficient.", "The values without an axis are for grains of all orientations side by side.", "While one sign of carrier conducts, the coefficient depends on how the relaxation time changes with energy, and not on its length. The second set of values has scattering in proportion to the density of states, which in doped crystals missed measurements by more, nearly always falling short, and sometimes had the wrong sign.", "Doping only moves the Fermi level in the static crystal's bands, which is crude at 10²¹ per cm³. Phonon drag and polarons are left out, and whether the crystal can be so doped or so heated isn't calculated.", "The remaining notes are on the crystal's structure and ground state.", "The gap in r²SCAN+rVV10 is typically 20 to 30% too narrow, by our tests."], "values": {"net_doping_per_cm3": [1e+18, 1e+19, 1e+20, 1e+21], "seebeck_coefficient_microvolt_per_K": {"300 K": [525, 330, 158, 51], "600 K": [638, 440, 250, 84], "900 K": [687, 489, 294, 107]}, "seebeck_coefficient_with_scattering_by_density_of_states_microvolt_per_K": {"300 K": [458, 263, 87, 46], "600 K": [559, 362, 176, 63], "900 K": [624, 426, 234, 79]}, "seebeck_coefficient_by_axis_microvolt_per_K": {"a": {"300 K": [512, 315, 137, 24], "600 K": [605, 408, 216, 51], "900 K": [655, 457, 262, 84]}, "b": {"300 K": [574, 380, 214, 59], "600 K": [684, 486, 290, 94], "900 K": [717, 518, 320, 118]}, "c": {"300 K": [527, 331, 160, 55], "600 K": [642, 444, 255, 88], "900 K": [692, 494, 298, 109]}}, "conductivity_over_relaxation_time_1e18_per_ohm_m_s": {"300 K": [0.037, 0.37, 3.5, 26], "600 K": [0.031, 0.31, 3.0, 24], "900 K": [0.027, 0.27, 2.6, 21]}, "conductivity_over_relaxation_time_by_axis_1e18_per_ohm_m_s": {"a": {"300 K": [0.029, 0.28, 2.5, 12], "600 K": [0.02, 0.2, 1.8, 10], "900 K": [0.015, 0.14, 1.4, 8.8]}, "b": {"300 K": [0.0059, 0.059, 0.68, 9.1], "600 K": [0.0077, 0.077, 0.8, 8.4], "900 K": [0.0078, 0.078, 0.79, 7.5]}, "c": {"300 K": [0.076, 0.76, 7.2, 57], "600 K": [0.066, 0.65, 6.4, 53], "900 K": [0.057, 0.57, 5.6, 47]}}, "fermi_level_below_the_valence_band_top_eV": {"300 K": [-0.09, -0.03, 0.05, 0.2], "600 K": [-0.25, -0.13, 0.0, 0.19], "900 K": [-0.43, -0.25, -0.07, 0.17]}, "conductivity_mass_in_electron_masses": {"300 K": [0.77, 0.77, 0.82, 1.1], "600 K": [0.91, 0.91, 0.94, 1.2], "900 K": [1.1, 1.1, 1.1, 1.3]}, "seebeck_mass_in_electron_masses": {"300 K": [1.3, 1.3, 1.4, 1.7], "600 K": [1.5, 1.5, 1.6, 1.5], "900 K": [1.5, 1.5, 1.5, 1.3]}, "highest_power_factor_over_relaxation_time_1e10_W_per_m_K2_s": {"300 K": 11, "600 K": 24, "900 K": 31}, "doping_at_that_power_factor_per_cm3": {"300 K": 4e+20, "600 K": 4e+20, "900 K": 4e+20}, "seebeck_coefficient_at_that_power_factor_microvolt_per_K": {"300 K": 92, "600 K": 154, "900 K": 178}, "with_a_coefficient_of_at_least_100_microvolt_per_K": {"highest_power_factor_over_relaxation_time_1e10_W_per_m_K2_s": {"300 K": 11}, "doping_at_that_power_factor_per_cm3": {"300 K": 3e+20}, "seebeck_coefficient_at_that_power_factor_microvolt_per_K": {"300 K": 101}}, "gap_of_these_bands_eV": 2.94}, "structure": {"cell": {"a": 11.258, "b": 5.841, "c": 3.546}, "sites": [["Hg", "4d", 0.0605, 0.1849, 0], ["Te", "2c", 0.25, 0.5612, 0.4166], ["O", "2c", 0.25, 0.2491, 0.5208], ["O", "4d", 0.1244, 0.5339, 0.053]], "relaxed_in": "r²SCAN+rVV10", "starting_structure": "a calculated one from the Materials Project"}, "ground_state": {"method": "r²SCAN+rVV10", "program": "dft", "energy_above_hull_meV_per_atom": 46, "magnetic_order": "none"}, "notes_on_the_results": {"notes": ["The bands are r²SCAN's, corrected by a fit to HSE06's own levels at 51 k-points. Near the edges the fit misses a point that is left out of it by about 15 meV, on average.", "The bands have a gap of 2.94 eV, against a gap of 2.26 eV in r²SCAN with spin–orbit coupling.", "Within 0.3 eV of their top, the valence bands have maxima at the zone-boundary point k = (0, 0, 0.5) (one valley) and at the zone-boundary point k = (0, 0.5, 0.5) (one valley, 0.10 eV lower). Here k is in the reciprocal axes of the conventional cell. Near the valence band's top the fit misses one of HSE06's own levels by 60 meV, so a valley there may be only the fit's, and the holes' masses and coefficients may be well off. Valleys with a barrier of under 15 meV between them count as one.", "The highest power factor is sought among the dopings of 10¹⁷ to 10²¹ per cm³ that give the coefficient the carriers' own sign, and leave the Fermi level within 0.5 eV of the gap. At 300 K its coefficient is under 100 μV/K in size, so the carriers' own conduction of heat would leave a poor thermoelectric.", "The remaining notes are on the crystal's structure and ground state.", "The crystal lies 46 meV per atom above another structure of this formula, one built by analogy with a form of Hg₂SeO₃, in space group Ibam."]}, "run_times": {"this_property": ["r²SCAN single point, 2 runs (12 atoms): 13 s (48 k-points) and 22 s (160 k-points) on 4 vCPUs (AMD EPYC).", "r²SCAN single point with band energies (12 atoms, 48 k-points, bands at 84 k-points): 14 s on 16 vCPUs (AMD EPYC).", "r²SCAN single point with band energies (12 atoms, 48 k-points, bands at 22 k-points): 15 s on 4 vCPUs (AMD EPYC).", "r²SCAN+SOC single point with band energies, 9 runs (12 atoms, 48 k-points): from 14 s (bands at 9 k-points) to 39 s (bands at 65 k-points) on 16 vCPUs (AMD EPYC), summing to 3.8 min.", "Gaussian-process model of a hybrid's correction to the bands, 4 runs: 1 to 4 s each on 4 vCPUs (AMD EPYC), summing to 10 s.", "HSE06+SOC single point with band energies, 4 runs (12 atoms, 20 k-points, light settings): from 1.8 min (bands at 9 k-points) to 3.2 min (bands at 12 k-points) on 16 vCPUs (AMD EPYC), summing to 9.7 min.", "BoltzTraP2, band interpolation and Boltzmann transport (12 atoms, 18 bands, 317 irreducible k-points): 16 s on 4 vCPUs (AMD EPYC).", "BoltzTraP2, band interpolation and search for valleys (12 atoms, 18 bands, 317 irreducible k-points): 11 s on 4 vCPUs (AMD EPYC).", "Together these used 3.8 vCPU-hours."]}}